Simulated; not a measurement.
{"formula": "BaCaSn2O6", "space_group": "Pmn2_1", "property": "electric field gradients and quadrupole couplings", "method": {"name": "r²SCAN", "program": "dft", "known_error": "In our tests on 74 crystals, 83 quadrupole couplings of various elements lay typically 10% from the measured ones, and within 25% four times in five, though small ones can be far off."}, "notes": ["The gradients are for atoms at rest. Vzz is the tensor's principal value of largest size. A coupling is the size of eQVzz/h, for the isotope's tabulated quadrupole moment Q (Stone, IAEA, INDC(NDS)-0833, 2021). A site's number counts its element's sites in the structure's order.", "Spin–orbit coupling is left out, which can move the gradients at and beside Sn. In our tests it moved some heavy elements' by next to nothing, and Bi's in Bi₂Se₃ by over half.", "The remaining notes are on the crystal's structure and ground state.", "The gap of an oxide of Zn, Cd, In or tetravalent Sn in r²SCAN is often half the real one."], "structure": {"cell": {"a": 8.077, "b": 5.786, "c": 5.717}, "sites": [["Ba", "2a", 0, 0.2429, 0], ["Ca", "2a", 0, 0.702, 0.4816], ["Sn", "4b", 0.2489, 0.7552, 0.998], ["O", "2a", 0, 0.2803, 0.5459], ["O", "2a", 0, 0.7591, 0.9039], ["O", "4b", 0.2039, 0.9614, 0.2895], ["O", "4b", 0.2177, 0.4923, 0.2402]], "relaxed_in": "r²SCAN", "starting_structure": "a calculated one from the Open Quantum Materials Database"}, "values": {"sites": {"Ba": {"Vzz_1e21_V_per_m2": -7.17, "asymmetry": 0.23, "isotope": "137Ba", "quadrupole_coupling_size_MHz": 40.9, "highest_NQR_line_MHz": 20.6}, "Ca": {"Vzz_1e21_V_per_m2": -1.51, "asymmetry": 0.29, "isotope": "43Ca", "quadrupole_coupling_size_MHz": 1.49, "highest_NQR_line_MHz": 0.316}, "Sn": {"Vzz_1e21_V_per_m2": 1.49, "asymmetry": 0.45}, "O1": {"Vzz_1e21_V_per_m2": 10.0, "asymmetry": 0.21, "Vzz_axis": "along a (towards a neighbouring Sn)", "isotope": "17O", "quadrupole_coupling_size_MHz": 6.19, "highest_NQR_line_MHz": 1.84}, "O2": {"Vzz_1e21_V_per_m2": 9.2, "asymmetry": 0.37, "Vzz_axis": "along a", "isotope": "17O", "quadrupole_coupling_size_MHz": 5.7, "highest_NQR_line_MHz": 1.67}, "O3": {"Vzz_1e21_V_per_m2": 9.54, "asymmetry": 0.32, "Vzz_axis": "at 14° to its shortest bond (to Sn)", "isotope": "17O", "quadrupole_coupling_size_MHz": 5.9, "highest_NQR_line_MHz": 1.74}, "O4": {"Vzz_1e21_V_per_m2": 9.83, "asymmetry": 0.23, "Vzz_axis": "towards a neighbouring Sn", "isotope": "17O", "quadrupole_coupling_size_MHz": 6.08, "highest_NQR_line_MHz": 1.81}}}, "ground_state": {"method": "r²SCAN", "program": "dft", "energy_above_hull_meV_per_atom": 46, "magnetic_order": "none"}, "notes_on_the_results": {"notes": ["By Löwdin's projections, O1's p orbital along the axis of Vzz holds 1.53 electrons, and the two across it 1.78 each on average; O3's p orbital along the axis of Vzz holds 1.53 electrons, and the two across it 1.77 each on average; O4's p orbital along the axis of Vzz holds 1.53 electrons, and the two across it 1.78 each on average. These counts move charge from anions to cations, so they compare only between sites with like neighbours, and to about 0.03 electron. In our tests such counts followed large changes of a gradient, but not always those of about 10%."]}, "run_times": {"this_property": ["r²SCAN single point with electric field gradients (20 atoms, 150 k-points): 36 s on 4 vCPUs (AMD EPYC).", "r²SCAN single point (20 atoms, 150 k-points): 46 s on 4 vCPUs (AMD EPYC).", "Together these used 5.5 vCPU-minutes."]}}